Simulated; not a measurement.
{"formula": "C3H9Br3P2", "space_group": "P2_1/c", "property": "band gap", "method": {"name": "HSE06, without phonons or spin–orbit coupling, but for the values that name the coupling", "program": "dft", "known_error": ""}, "notes": ["HSE06's band edges were sought on its k-mesh, at points where the ground state's bands lie at or near their edges, and where its own levels pointed to a narrower gap. So a place that symmetry doesn't fix is usually taken from those bands, and is only rough.", "Coordinates of k are in the reciprocal axes of the conventional cell."], "structure": {"cell": {"a": 7.092, "b": 16.81, "c": 8.988, "beta": 120.83}, "sites": [["C", "4e", 0.1208, 0.0976, 0.4578], ["C", "4e", 0.2956, 0.0879, 0.8303], ["C", "4e", 0.3267, 0.233, 0.6778], ["H", "4e", 0.0331, 0.6153, 0.0508], ["H", "4e", 0.1344, 0.1098, 0.8], ["H", "4e", 0.1247, 0.0335, 0.441], ["H", "4e", 0.1373, 0.128, 0.358], ["H", "4e", 0.1699, 0.2456, 0.669], ["H", "4e", 0.2979, 0.0232, 0.8304], ["H", "4e", 0.3297, 0.2385, 0.0703], ["H", "4e", 0.4198, 0.1097, 0.9577], ["H", "4e", 0.4627, 0.2444, 0.2996], ["P", "4e", 0.3436, 0.1269, 0.6666], ["P", "4e", 0.3288, 0.5845, 0.7964], ["Br", "4e", 0.1512, 0.5945, 0.5009], ["Br", "4e", 0.2257, 0.7179, 0.8382], ["Br", "4e", 0.4904, 0.0621, 0.3084]], "relaxed_in": "r²SCAN+rVV10", "starting_structure": "a calculated one from the Materials Project"}, "values": {"band_gap_eV": 3.46, "gap_type": "indirect", "valence_top_at": "zone-boundary point k = (0.5, 0, 0)", "conduction_bottom_at": "near k = (0.07, 0, 0.33)", "least_direct_gap_eV": 3.49, "least_direct_gap_at": "near k = (0.11, 0, 0.22)", "band_gap_with_spin_orbit_eV": 3.43}, "ground_state": {"method": "r²SCAN+rVV10", "program": "dft", "energy_above_hull_meV_per_atom": 8, "band_gap_eV": 2.8, "magnetic_order": "none"}, "notes_on_the_results": {"notes": ["The gap with spin–orbit coupling is HSE06's, less the 0.03 eV that the coupling takes from the gap in r²SCAN on this structure."]}, "run_times": {"this_property": ["HSE06 single point with band energies (68 atoms, 6 k-points, bands at 9 k-points): 31 s on 32 vCPUs (Intel Xeon).", "r²SCAN single point, 2 runs (68 atoms): 12 s (12 k-points) and 20 s (48 k-points) on 16 vCPUs (Intel Xeon).", "r²SCAN single point with band energies, 2 runs (68 atoms, 12 k-points): 12 s (bands at 27 k-points) and 38 s (bands at 50 k-points) on 16 vCPUs.", "r²SCAN+SOC single point with band energies (68 atoms, 12 k-points, with a search for the band edges over many further k-points): 51 s on 16 vCPUs (Intel Xeon).", "Together these used 52 vCPU-minutes.", "Of these, the runs added for a study of the band edges with spin–orbit coupling (methods run: r²SCAN, r²SCAN+SOC) used 35 vCPU-minutes.", "A calculation may also rest on runs that weren't added for it."]}}